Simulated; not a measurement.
{"formula": "Ca3In2Sn3", "space_group": "Cmcm", "property": "orbital make-up of the electronic states", "method": {"name": "r²SCAN, with Löwdin's projections of the states", "program": "our DFT code", "known_error": "In our tests on 61 crystals, our DFT code and VASP agreed within 0.05 eV on a centre and 1 point on a share nine times in ten, but another choice of orbitals often changes a share by 10 to 60% of itself, and typically moves a centre by 0.1 eV, or by 0.3 for an early metal's d and 0.7 for a metal's p."}, "notes": ["Our DFT code projects the states on free atoms' orbitals, made orthogonal by Löwdin's method, and our own script averages over energy, so counts and shares are approximate.", "A shell's centre is the mean energy of the middle 80% of its filled states, over all its element's atoms, and its marks are the means around their 10% and 90% points. Its count includes its share of the bonds, so a formally empty shell has one too.", "Energies are from the Fermi level, and states are counted down to −17 eV. A shell may have gaps between its marks, so its centre is a mean and needn't be a level. Weight in a distant band can pull a mark far out, and the centre too.", "Densities of states are of both spins, and are converged to about 5%, except beside narrow peaks and in dips. Those at the Fermi level are averaged over about 0.1 eV, so beside a steep edge they take in its tail.", "The rest of the states lies in shells that aren't named, such as most elements' outer s, or in no orbital, as between the atoms. Most metals' empty p shells aren't projected on, so their neighbours' counts and shares take in part of that weight.", "The empty d shell of Ca is projected on for the shares, and not for the counts.", "The d shell of Ca is wide enough to take in part of the neighbours' states, so its weight at the Fermi level can be too high.", "These states are calculated without spin–orbit coupling, which would split In 5p and Sn 5p."], "values": {"filled_shells": {"In 5s": {"electrons_per_atom": 1.3, "centre_eV": -6.0, "lower_mark_eV": -9.2, "upper_mark_eV": -2.2}, "In 5p": {"electrons_per_atom": 2.3, "centre_eV": -3.27, "lower_mark_eV": -8.1, "upper_mark_eV": -0.7}, "Sn 5s": {"electrons_per_atom": 1.5, "centre_eV": -7.33, "lower_mark_eV": -9.3, "upper_mark_eV": -2.8}, "Sn 5p": {"electrons_per_atom": 3.3, "centre_eV": -2.49, "lower_mark_eV": -5.7, "upper_mark_eV": -0.7}}, "states_at_the_fermi_level_per_eV_per_atom": 0.53, "mean_states_per_eV_per_atom_in_ranges_from_the_fermi_level": {"−1.5 to 0 eV": 0.41, "−0.3 to 0 eV": 0.39, "0 to 0.3 eV": 0.52, "0 to 1.5 eV": 0.5}, "shares_at_the_fermi_level_percent": {"Ca 3d": 32, "Sn 5p": 30, "In 5p": 16, "In 5s": 6, "Sn 5s": 5, "the rest": 11}, "states_at_the_fermi_level_per_eV_per_atom_of_its_element": {"Ca 3d": 0.45, "In 5s": 0.13, "In 5p": 0.34, "Sn 5s": 0.068, "Sn 5p": 0.42}}, "structure": {"cell": {"a": 4.727, "b": 12.139, "c": 15.974}, "sites": [["Ca", "4c", 0, 0.1698, 0.25], ["Ca", "8f", 0, 0.4411, 0.1137], ["In", "8f", 0, 0.2569, 0.6037], ["Sn", "4c", 0, 0.8919, 0.25], ["Sn", "8f", 0, 0.1156, 0.0481]], "relaxed_in": "r²SCAN", "starting_structure": "a calculated one from the Alexandria database"}, "ground_state": {"method": "r²SCAN", "program": "our DFT code", "energy_above_hull_meV_per_atom": 69, "magnetic_order": "none"}, "notes_on_the_results": {"notes": ["Within 1.5 eV of the Fermi level the density of states, per eV and atom and averaged over about 0.1 eV, is highest (0.65) at the upper end of that range. Within 1.5 eV of the Fermi level it is lowest (0.34) at −0.25 eV."]}, "run_times": {"this_property": ["Our DFT code, r²SCAN single point with density of states, 2 runs (16 atoms, 192 k-points, 1,125-point k-mesh for the density of states): 66 to 67 s each on 16 vCPUs (AMD EPYC).", "Of these, the runs added for the analysis of the shells (methods run: r²SCAN) used 18 vCPU-minutes.", "Of these, the runs added for the analysis of the Fermi level (methods run: r²SCAN) used 18 vCPU-minutes.", "A calculation may also rest on runs that weren't added for it."]}}